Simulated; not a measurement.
{"fragment": "SiI2OC(CH3)(CHC(CH3)(O))", "formula": "SiC5H7O2I2", "face": "CoSi(100)", "about": "Part of a network of reactions for the thermal atomic layer deposition of CoSi on itself. The slab was cut from the crystal at rev-vdW-DF2's lattice (a = 4.419 Å), and is 7.5 Å thick, with its lowest 50% of atoms held and Co and Si outermost. In rev-vdW-DF2 it had the lowest surface energy, by only 1 to 3%, of 29 endings of 6 low-index faces that aren't polar, each in its smallest cell, at chemical potentials midway between those of the film's equilibria with its two neighbouring solids. In rev-vdW-DF2's tests of this slab with Cl, CO and an adatom, a finer k-mesh than the energies' moved an energy of adsorption by up to 0.008 eV (0.5%), a wider cell (where the site was the same) by 0.005 eV (0.3%), and more held layers by 0.01 eV (0.7%), where the percentages are of those energies' mean size. The clean slab has no moment in rev-vdW-DF2, but r²SCAN+rVV10 has a magnetic state that is 20 meV an atom lower, which isn't used.", "method": "Plane-wave PAW DFT. rev-vdW-DF2 made the structures and vibrations, from starts that learned potentials proposed, and r²SCAN+rVV10, optB88-vdW and RPBE are single points on those structures. optB88-vdW is close kin to rev-vdW-DF2, so their agreement shows little, and RPBE has no dispersion, so it binds large fragments too weakly. A star marks what is adsorbed. Each fragment is alone in its cell on a clean face, where a film that grows is crowded and rough. Energies are electronic, with no zero-point energy unless they say so. The slab is Co64Si64, with its lowest 64 atoms held, in a cell of 1.56 nm² by 25 Å, with a dipole correction. Its k-mesh is 2×2 shifted for structures and 2×2 shifted for energies, which are extrapolated from a Gaussian smearing of 0.2 eV. Each energy had a search for lower electronic states. rev-vdW-DF2's also tested for a magnet, and the other methods have spin only where it found one. Free molecules and solids were relaxed in rev-vdW-DF2 too, in cells and meshes of their own, and each method has one cutoff for them and the slab. Atoms count as bonded within 1.22 times the sum of their covalent radii plus 0.1 Å, and hollows of different stacking aren't told apart. Wavenumbers are with the slab held still, so by the reduced mass the stretch of a bond to one of its atoms is too low, by up to about half where that atom is much the lighter.", "search": "The learned potential PET-MAD relaxed 112 starts, which were made by docking it at random sites. It then tried 96 changes to the lowest. Another learned potential relaxed 144 more starts. DFT relaxed 4 of the proposed structures.", "known_errors": ["Against 9 binding energies of H, O and small molecules on Ru, Rh and Ir, derived from measurements, the mean absolute error was 0.33 eV (29% of the mean size) in rev-vdW-DF2, 0.49 (43%) in r²SCAN+rVV10, 0.33 (29%) in optB88-vdW and 0.29 (25%) in RPBE. In rev-vdW-DF2, all of them were too strong. RPBE's error is mostly that of NH₃ and two alkanes, which it binds too weakly or not at all. In rev-vdW-DF2, 7 differences between them of over 0.2 eV (0.61 on average) were 25% off, and 100% had the right sign. So rev-vdW-DF2 missed our pass mark (0.2 eV and 25%, with differences under 50% off and 85% right in sign). Trends between faces are barely tested. No measured case had a halogen, a precursor or a large ligand, or was on Mo or a compound.", "A random 75 early fragments were searched again, about three times as hard and from another seed. In rev-vdW-DF2 that found a state over 0.1 eV lower (3% of a mean formation energy) in 6 of them, by at most 0.8 eV. The larger ones among them had had about 50 to 65 starts on PET-MAD, where later ones have 112."], "first_starts_that_became_something_else_on_PET-MAD": {"SiIOC(CH3)(CHC(CH3)(O))* + I*": 37, "cyclo[C(CH3)CHC(CH3)OSiIO]* + I*": 5, "cyclo[C(CH3)CHC(CH3)OSiI2O]*": 3, "acac* + SiI* + I*": 3, "others": 10}, "formation_energy_eV": {"reaction": "5 CH4(g) + 2 H2O(g) + SiH4(g) + 2 HI(g) → SiI2OC(CH3)(CHC(CH3)(O))* + 11.5 H2(g)", "rev-vdW-DF2": 0.1, "r²SCAN+rVV10": 0.47, "optB88-vdW": -0.07, "RPBE": 3.66, "range": "3.73 eV, 347% of their mean size (0.54 eV without RPBE)", "signs": "differ"}, "in_rev-vdW-DF2": {"bonded": "C to 1 Co (×2); O to 1 Si; Si to 1 Co; I to 1 Co and 1 Si", "bonds_to_the_slab_Å": {"C5–Co(s)": [2.1], "O6–Si(s)": [1.72], "C7–Co(s)": [2.15], "Si15–Co(s)": [2.19], "I17–Co(s)": [2.63], "I17–Si(s)": [3.08]}, "own_bonds_Å": {"C1–C5": 1.5, "C5–O6": 1.4, "C5–C7": 1.44, "C7–C9": 1.4, "C9–C10": 1.48, "C9–O14": 1.32, "O14–Si15": 1.71, "Si15–I16": 2.5, "Si15–I17": 2.96}, "bader_charge_e": -0.86, "bader_charges_e": {"C1": 0.03, "C5": 0.38, "O6": -1.3, "C7": -0.1, "C9": 0.65, "C10": 0.01, "O14": -1.39, "Si15": 1.42, "I16": -0.45, "I17": -0.3}, "work_function_eV": {"clean": 4.79, "with_it": 4.67}, "d_band_centre_of_the_bonded_atoms_when_clean_eV": -1.05, "largest_move_of_a_slab_atom_Å": 0.22, "poses_and_their_eV_above_it_on_the_structures_mesh": [["C to 1 Co (×2); O to 1 Si; Si to 1 Co; I to 1 Co and 1 Si", 0.0], ["C to 1 Co (×2); O to 1 Si; Si to 1 Co and 1 Si; I to 1 Co and 1 Si", 0.05]], "structure_Å": "C1 0.00 0.00 2.57; H2 0.23 -0.45 3.55; H3 -0.58 -0.74 1.99; H4 -0.63 0.89 2.72; C5 1.30 0.33 1.89; O6 2.11 -0.80 1.72; C7 1.96 1.56 2.25; H8 1.33 2.38 2.60; C9 3.33 1.75 2.53; C10 3.83 3.08 2.95; H11 4.32 3.56 2.06; H12 4.61 2.98 3.72; H13 3.03 3.74 3.29; O14 4.27 0.83 2.48; Si15 4.86 -0.71 2.01; I16 4.68 -1.92 4.19; I17 7.51 0.50 2.47; Co(s) 1.54 1.49 0.15; Si(s) 2.64 -0.76 0.08; Co(s) 4.80 -1.62 0.02; Si(s) 8.88 -0.69 -0.02; Co(s) 7.82 1.40 0.01"}, "doubts": ["Some of these results are doubtful; see the notes after them."], "notes_on_the_results": {"doubts": ["In DFT 2 of its 4 starts didn't stay whole, and the lowest of those became SiIOC(CH3)(CHC(CH3)(O))* + I*, so this minimum may be a high and short-lived one, whose energy is no guide to how strongly the face binds it."]}, "run_times": ["a search for a fragment's poses with the learned potential PET-MAD (145 atoms): 1,377 s on 16 vCPUs (AMD EPYC).", "relaxations with a learned potential, and not DFT (145 atoms): 28 s on one shared H100.", "rev-vdW-DF2 relaxation of a slab, 5 runs (128 to 145 atoms): 64 to 390 s each on 16 vCPUs (AMD EPYC, Intel Xeon).", "rev-vdW-DF2 single point on a slab, with a search for lower electronic states, 4 runs (128 to 145 atoms): 55 to 7,435 s each on 16 vCPUs (AMD EPYC, Intel Xeon).", "r²SCAN+rVV10 single point on a slab, with a search for lower electronic states, 2 runs (128 to 145 atoms): 196 to 677 s each on 16 vCPUs (AMD EPYC, Intel Xeon).", "optB88-vdW single point on a slab, with a search for lower electronic states, 2 runs (128 to 145 atoms): 63 to 75 s each on 16 vCPUs (AMD EPYC).", "RPBE single point on a slab, with a search for lower electronic states, 2 runs (128 to 145 atoms): 44 s each on 16 vCPUs (AMD EPYC).", "rev-vdW-DF2 force constants of an adsorbate by finite differences in the DFT code, 3 runs (145 atoms): 1,240 to 2,180 s each on 16 vCPUs (AMD EPYC, Intel Xeon)."]}